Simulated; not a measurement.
{"formula": "ZnV2Cl6", "space_group": "C2/m", "property": "band gap", "method": {"name": "HSE06, without phonons or spin–orbit coupling", "program": "dft", "known_error": "In our tests on 44 magnetic insulators of 3d metals, HSE06 missed the measured gap, mostly an edge of absorption, by 0.7 eV on average, and was usually too wide."}, "notes": ["Whether the gap is direct is judged in the zone of the magnetic cell, which is twice as large as the crystal's primitive cell and folds its bands.", "Excitations within a partly filled d shell can absorb light far below this gap.", "The remaining notes are on the crystal's structure and ground state.", "r²SCAN+U+rVV10 can choose the wrong magnetic order, or give one to a crystal that really has none."], "caution": "The crystal's structure or ground state is in some doubt; see the notes after the results.", "structure": {"cell": {"a": 13.19, "b": 3.553, "c": 8.471, "beta": 104.47}, "sites": [["Zn", "2a", 0, 0, 0], ["V", "4i", 0.3335, 0, 0.6672], ["Cl", "4i", 0.0307, 0, 0.2986], ["Cl", "4i", 0.3025, 0, 0.3646], ["Cl", "4i", 0.3672, 0, 0.9693]], "relaxed_in": "r²SCAN+U+rVV10 (U = 1 eV on V)", "starting_structure": "a calculated one from the Alexandria database"}, "values": {"band_gap_eV": 3.92, "gap_type": "indirect", "least_direct_gap_eV": 4.0, "sizes_of_the_largest_moments_within_atomic_spheres_μB": {"V": 2.48}}, "ground_state": {"method": "r²SCAN+U+rVV10", "program": "dft", "energy_above_hull_meV_per_atom": 4, "band_gap_eV": 3.07, "magnetic_order": "antiferromagnetic"}, "notes_on_the_results": {"notes": ["The remaining notes are on the crystal's structure and ground state.", "In its magnetic order, a distortion strains the crystal by up to 0.4% and shifts atoms by up to 0.02 Å, which is averaged out in the structure that is given."]}, "run_times": {"this_property": ["HSE06 single point with band energies (18 atoms, 18 k-points, bands at 9 k-points, spin-polarised): 36 s on 16 vCPUs (AMD EPYC)."]}}